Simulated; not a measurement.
{"series": "Responses to fields and strains: ZnO with 12 Be on cation sites, in a cell of 48 formula units, as a film", "what_changes": "the strain", "about": "These values are gathered from the members' own records, and the series may have further members that aren't given here. A pair of members is compared in the methods that have both. The methods disagree on it if two put it in opposite orders, each by more than any stated margin, and it's otherwise too close to tell if one is within that margin. Signs are counted likewise. A percentage is null where the mean size is within the margin. Agreement between methods doesn't show that they're right.", "quantities": [{"quantity": "the wurtzite phase's static permittivity along c", "methods_and_checks": ["DFT, for one domain at 0 K, from structures that the learned potential PET-MAD proposed. Each functional has its own relaxations. Against measurements, the static permittivity of stress-free cells in r²SCAN+rVV10 had errors of +12 to +18% (2 values) in ZnO and its alloys."], "members": [{"member": "-3%", "r²SCAN+rVV10": 9.62, "r²SCAN": 9.58, "PBEsol": 10.64, "LDA": 9.32}, {"member": "-2%", "note": "Its own record lists a doubt. The wurtzite phase's ions don't respond linearly to strains of ±0.5% in r²SCAN+rVV10, so its linear values may hold only for much smaller ones.", "r²SCAN+rVV10": 9.78, "r²SCAN": 9.85, "PBEsol": 10.26, "LDA": 9.4}, {"member": "-1%", "r²SCAN+rVV10": 9.64, "r²SCAN": 10.25, "PBEsol": 10.3, "LDA": 9.52}, {"member": "0%", "r²SCAN+rVV10": 9.7, "r²SCAN": 10.0, "PBEsol": 10.41, "LDA": 9.68}, {"member": "1%", "r²SCAN+rVV10": 9.84, "r²SCAN": 10.04, "PBEsol": 10.58, "LDA": 9.87}, {"member": "2%", "r²SCAN+rVV10": 10.06, "r²SCAN": 10.2, "PBEsol": 10.79, "LDA": 10.1}, {"member": "3%", "r²SCAN+rVV10": 10.34, "r²SCAN": 10.44, "PBEsol": 11.06, "LDA": 10.39}], "agreement": {"margin": 0.05, "all methods": {"on_each_member's_sign": {"agree": 7, "disagree": 0}, "on_each_pair's_order": {"agree": 11, "disagree": 8, "too_close_to_tell": 2}}, "r²SCAN against r²SCAN+rVV10": {"on_each_member's_sign": {"agree": 7, "disagree": 0}, "on_each_pair's_order": {"agree": 14, "disagree": 4, "too_close_to_tell": 3}, "mean_difference": 0.197, "mean_absolute_difference_as_percent_of_the_mean_size": 2.1, "mean_absolute_difference_in_changes_between_members_as_percent_of_their_mean_size": 79.9}, "PBEsol against r²SCAN+rVV10": {"on_each_member's_sign": {"agree": 7, "disagree": 0}, "on_each_pair's_order": {"agree": 15, "disagree": 4, "too_close_to_tell": 2}, "mean_difference": 0.723, "mean_absolute_difference_as_percent_of_the_mean_size": 7.3, "mean_absolute_difference_in_changes_between_members_as_percent_of_their_mean_size": 57.3}, "LDA against r²SCAN+rVV10": {"on_each_member's_sign": {"agree": 7, "disagree": 0}, "on_each_pair's_order": {"agree": 18, "disagree": 2, "too_close_to_tell": 1}, "mean_difference": -0.1, "mean_absolute_difference_as_percent_of_the_mean_size": 1.4, "mean_absolute_difference_in_changes_between_members_as_percent_of_their_mean_size": 67.5}}}, {"quantity": "the wurtzite phase's e33, in C/m²", "methods_and_checks": ["DFT, for one domain at 0 K, from structures that the learned potential PET-MAD proposed. Each functional has its own relaxations. Against measurements, the constants e of stress-free cells in r²SCAN+rVV10 had errors of +9 to +43% (3 values) in ZnO and its alloys."], "members": [{"member": "-3%", "r²SCAN+rVV10": 0.44, "r²SCAN": 0.49, "PBEsol": 0.24, "LDA": 0.68}, {"member": "-2%", "note": "Its own record lists a doubt. The wurtzite phase's ions don't respond linearly to strains of ±0.5% in r²SCAN+rVV10, so its linear values may hold only for much smaller ones.", "r²SCAN+rVV10": 0.6, "r²SCAN": 0.6, "PBEsol": 0.66, "LDA": 0.84}, {"member": "-1%", "r²SCAN+rVV10": 0.9, "r²SCAN": 0.65, "PBEsol": 0.87, "LDA": 1.0}, {"member": "0%", "r²SCAN+rVV10": 1.13, "r²SCAN": 1.01, "PBEsol": 1.06, "LDA": 1.16}, {"member": "1%", "r²SCAN+rVV10": 1.33, "r²SCAN": 1.25, "PBEsol": 1.25, "LDA": 1.33}, {"member": "2%", "r²SCAN+rVV10": 1.54, "r²SCAN": 1.47, "PBEsol": 1.44, "LDA": 1.51}, {"member": "3%", "r²SCAN+rVV10": 1.77, "r²SCAN": 1.69, "PBEsol": 1.66, "LDA": 1.72}], "agreement": {"margin": 0.015, "all methods": {"on_each_member's_sign": {"agree": 7, "disagree": 0}, "on_each_pair's_order": {"agree": 21, "disagree": 0}}, "r²SCAN against r²SCAN+rVV10": {"on_each_member's_sign": {"agree": 7, "disagree": 0}, "on_each_pair's_order": {"agree": 21, "disagree": 0}, "mean_difference": -0.0786, "mean_absolute_difference_as_percent_of_the_mean_size": 8.4, "mean_absolute_difference_in_changes_between_members_as_percent_of_their_mean_size": 18.3}, "PBEsol against r²SCAN+rVV10": {"on_each_member's_sign": {"agree": 7, "disagree": 0}, "on_each_pair's_order": {"agree": 21, "disagree": 0}, "mean_difference": -0.0757, "mean_absolute_difference_as_percent_of_the_mean_size": 8.4, "mean_absolute_difference_in_changes_between_members_as_percent_of_their_mean_size": 15.4}, "LDA against r²SCAN+rVV10": {"on_each_member's_sign": {"agree": 7, "disagree": 0}, "on_each_pair's_order": {"agree": 21, "disagree": 0}, "mean_difference": 0.0757, "mean_absolute_difference_as_percent_of_the_mean_size": 8.9, "mean_absolute_difference_in_changes_between_members_as_percent_of_their_mean_size": 24.0}}}, {"quantity": "the wurtzite phase's d33 with its plane clamped, in pm/V", "methods_and_checks": ["DFT, for one domain at 0 K, from structures that the learned potential PET-MAD proposed. Each functional has its own relaxations. Against measurements, the constants d of stress-free cells in r²SCAN+rVV10 had errors of +71 to +122% (2 values) in ZnO and its alloys."], "members": [{"member": "-3%", "r²SCAN+rVV10": 1.53, "r²SCAN": 1.7, "PBEsol": 0.91, "LDA": 2.13}, {"member": "-2%", "note": "Its own record lists a doubt. The wurtzite phase's ions don't respond linearly to strains of ±0.5% in r²SCAN+rVV10, so its linear values may hold only for much smaller ones.", "r²SCAN+rVV10": 2.18, "r²SCAN": 2.21, "PBEsol": 2.43, "LDA": 2.78}, {"member": "-1%", "r²SCAN+rVV10": 3.39, "r²SCAN": 2.55, "PBEsol": 3.36, "LDA": 3.49}, {"member": "0%", "r²SCAN+rVV10": 4.47, "r²SCAN": 4.07, "PBEsol": 4.33, "LDA": 4.31}, {"member": "1%", "r²SCAN+rVV10": 5.65, "r²SCAN": 5.34, "PBEsol": 5.44, "LDA": 5.28}, {"member": "2%", "r²SCAN+rVV10": 7.06, "r²SCAN": 6.75, "PBEsol": 6.76, "LDA": 6.5}, {"member": "3%", "r²SCAN+rVV10": 8.86, "r²SCAN": 8.53, "PBEsol": 8.45, "LDA": 8.04}], "agreement": {"margin": 0.05, "all methods": {"on_each_member's_sign": {"agree": 7, "disagree": 0}, "on_each_pair's_order": {"agree": 21, "disagree": 0}}, "r²SCAN against r²SCAN+rVV10": {"on_each_member's_sign": {"agree": 7, "disagree": 0}, "on_each_pair's_order": {"agree": 21, "disagree": 0}, "mean_difference": -0.284, "mean_absolute_difference_as_percent_of_the_mean_size": 7.2, "mean_absolute_difference_in_changes_between_members_as_percent_of_their_mean_size": 11.5}, "PBEsol against r²SCAN+rVV10": {"on_each_member's_sign": {"agree": 7, "disagree": 0}, "on_each_pair's_order": {"agree": 21, "disagree": 0}, "mean_difference": -0.209, "mean_absolute_difference_as_percent_of_the_mean_size": 5.9, "mean_absolute_difference_in_changes_between_members_as_percent_of_their_mean_size": 10.4}, "LDA against r²SCAN+rVV10": {"on_each_member's_sign": {"agree": 7, "disagree": 0}, "on_each_pair's_order": {"agree": 21, "disagree": 0}, "mean_difference": -0.0871, "mean_absolute_difference_as_percent_of_the_mean_size": 9.7, "mean_absolute_difference_in_changes_between_members_as_percent_of_their_mean_size": 20.7}}}, {"quantity": "the wurtzite phase's thickness coupling kt², in %", "methods_and_checks": ["DFT, for one domain at 0 K, from structures that the learned potential PET-MAD proposed. Each functional has its own relaxations. This quantity wasn't checked against measurements in ZnO."], "members": [{"member": "-3%", "r²SCAN+rVV10": 0.8, "r²SCAN": 1.0, "PBEsol": 0.2, "LDA": 1.7}, {"member": "-2%", "note": "Its own record lists a doubt. The wurtzite phase's ions don't respond linearly to strains of ±0.5% in r²SCAN+rVV10, so its linear values may hold only for much smaller ones.", "r²SCAN+rVV10": 1.5, "r²SCAN": 1.5, "PBEsol": 1.7, "LDA": 2.7}, {"member": "-1%", "r²SCAN+rVV10": 3.5, "r²SCAN": 1.8, "PBEsol": 3.1, "LDA": 4.0}, {"member": "0%", "r²SCAN+rVV10": 5.5, "r²SCAN": 4.4, "PBEsol": 4.7, "LDA": 5.5}, {"member": "1%", "r²SCAN+rVV10": 8.0, "r²SCAN": 7.0, "PBEsol": 6.7, "LDA": 7.4}, {"member": "2%", "r²SCAN+rVV10": 10.9, "r²SCAN": 9.9, "PBEsol": 9.3, "LDA": 9.9}, {"member": "3%", "r²SCAN+rVV10": 14.6, "r²SCAN": 13.5, "PBEsol": 12.5, "LDA": 13.1}], "agreement": {"margin": 0.15, "all methods": {"on_each_member's_sign": {"agree": 7, "disagree": 0}, "on_each_pair's_order": {"agree": 21, "disagree": 0}}, "r²SCAN against r²SCAN+rVV10": {"on_each_member's_sign": {"agree": 7, "disagree": 0}, "on_each_pair's_order": {"agree": 21, "disagree": 0}, "mean_difference": -0.814, "mean_absolute_difference_as_percent_of_the_mean_size": 13.6, "mean_absolute_difference_in_changes_between_members_as_percent_of_their_mean_size": 12.4}, "PBEsol against r²SCAN+rVV10": {"on_each_member's_sign": {"agree": 7, "disagree": 0}, "on_each_pair's_order": {"agree": 21, "disagree": 0}, "mean_difference": -0.943, "mean_absolute_difference_as_percent_of_the_mean_size": 15.6, "mean_absolute_difference_in_changes_between_members_as_percent_of_their_mean_size": 15.5}, "LDA against r²SCAN+rVV10": {"on_each_member's_sign": {"agree": 7, "disagree": 0}, "on_each_pair's_order": {"agree": 21, "disagree": 0}, "mean_difference": -0.0714, "mean_absolute_difference_as_percent_of_the_mean_size": 12.7, "mean_absolute_difference_in_changes_between_members_as_percent_of_their_mean_size": 20.1}}}, {"quantity": "the wurtzite phase's C33, in GPa", "methods_and_checks": ["DFT, for one domain at 0 K, from structures that the learned potential PET-MAD proposed. Each functional has its own relaxations. Against measurements, the stiffness of stress-free cells in r²SCAN+rVV10 had errors of −19 to +14% (5 values) in ZnO and its alloys."], "members": [{"member": "-3%", "r²SCAN+rVV10": 284.0, "r²SCAN": 287.0, "PBEsol": 265.0, "LDA": 318.0}, {"member": "-2%", "note": "Its own record lists a doubt. The wurtzite phase's ions don't respond linearly to strains of ±0.5% in r²SCAN+rVV10, so its linear values may hold only for much smaller ones.", "r²SCAN+rVV10": 275.0, "r²SCAN": 269.0, "PBEsol": 271.0, "LDA": 302.0}, {"member": "-1%", "r²SCAN+rVV10": 266.0, "r²SCAN": 254.0, "PBEsol": 259.0, "LDA": 285.0}, {"member": "0%", "r²SCAN+rVV10": 252.0, "r²SCAN": 248.0, "PBEsol": 245.0, "LDA": 268.0}, {"member": "1%", "r²SCAN+rVV10": 236.0, "r²SCAN": 234.0, "PBEsol": 229.0, "LDA": 251.0}, {"member": "2%", "r²SCAN+rVV10": 218.0, "r²SCAN": 217.0, "PBEsol": 213.0, "LDA": 233.0}, {"member": "3%", "r²SCAN+rVV10": 199.0, "r²SCAN": 199.0, "PBEsol": 196.0, "LDA": 214.0}], "agreement": {"margin": 1.5, "all methods": {"on_each_member's_sign": {"agree": 7, "disagree": 0}, "on_each_pair's_order": {"agree": 20, "disagree": 1}}, "r²SCAN against r²SCAN+rVV10": {"on_each_member's_sign": {"agree": 7, "disagree": 0}, "on_each_pair's_order": {"agree": 21, "disagree": 0}, "mean_difference": -3.14, "mean_absolute_difference_as_percent_of_the_mean_size": 1.6, "mean_absolute_difference_in_changes_between_members_as_percent_of_their_mean_size": 15.0}, "PBEsol against r²SCAN+rVV10": {"on_each_member's_sign": {"agree": 7, "disagree": 0}, "on_each_pair's_order": {"agree": 20, "disagree": 1}, "mean_difference": -7.43, "mean_absolute_difference_as_percent_of_the_mean_size": 3.0, "mean_absolute_difference_in_changes_between_members_as_percent_of_their_mean_size": 14.0}, "LDA against r²SCAN+rVV10": {"on_each_member's_sign": {"agree": 7, "disagree": 0}, "on_each_pair's_order": {"agree": 21, "disagree": 0}, "mean_difference": 20.1, "mean_absolute_difference_as_percent_of_the_mean_size": 8.2, "mean_absolute_difference_in_changes_between_members_as_percent_of_their_mean_size": 21.3}}}]}